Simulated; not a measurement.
{"molecule": "RuH2(PF3)3", "what": "The cross section and rate for the ionisation of dihydridotris(trifluorophosphine)ruthenium by electrons, with its polarisability, in the gas", "formula": "H2F9P3Ru", "ligands": {"PF3": "trifluorophosphine"}, "about": "Each species is calculated as one molecule in vacuum, in its lowest form found. Molecules are chosen to fill series, and some have never been made.", "series": ["The ions of RuHₙ(PF3)3, in the gas", "The ions of RuH2(PF3)ₙ, in the gas"], "method": {"structure": "The lowest form found of the neutral, a singlet, from starts that the learned potential OrbMol-v2 proposed. It was relaxed in ωB97X-D3(BJ), in PySCF.", "cross_section": "The binary-encounter-Bethe (BEB) model of Kim and Rudd (Phys. Rev. A 50, 3954), a formula with no fitted constant, on the binding and kinetic energies of Hartree–Fock orbitals from PySCF 2.15.1. Those are in def2-TZVP. The level with the largest share (70%) of the orbital that ωB97X-D3(BJ)'s ion lacks is moved to ωB97M-V's vertical ionisation energy, as is any that lies above that, and the others keep Hartree–Fock's energies, which are often too deep. The rates depend strongly on those levels, so they're rougher than the peak. It's the total over all the ions that a collision gives, but leaves out excitation followed by autoionisation. Orbitals of like energies are listed together. Atoms beyond Ne have that basis uncontracted, and SBKJC core potentials, after Huo and Kim (Chem. Phys. Lett. 319, 576). Ionisation from those cores is left out.", "on_G₀W₀'s_levels": "The same sum, on ωB97X-D3(BJ)'s orbitals in that basis, with their binding energies from PySCF's G₀W₀ (density-fitted, by analytic continuation), and with no level moved. Each estimates a band of the photoelectron spectrum, without spin–orbit coupling, though beyond about 20 eV a real band often breaks up into satellites. Levels that DFT puts deeper than 40 eV only keep DFT's energies, and are marked so. A level's make-up is Löwdin's, in the free atoms' orbitals.", "dipole_and_polarisability": "ωB97M-V without its VV10 term, in PySCF, with all electrons in x2c-TZVPPall and diffuse functions. The polarisability is the electronic part alone, from the dipole in small static fields."}, "checks_against_measurements": ["On 1 measured peak cross section of a transition metal's compound, BEB on Hartree–Fock's levels is off by 0.30 Å² (2.0%), but that is too few to judge. BEB on G₀W₀'s levels is off by 9.7%.", "The rates, and the cross sections away from the peak, aren't checked.", "On 23 measured first photoelectron bands of transition metals' compounds (mostly closed shells), G₀W₀ is off by a mean of 0.25 eV (2.6%) and at most 0.7 eV, which passes the limit of 5% that was set beforehand. Their deeper levels aren't checked.", "On 16 measured polarisabilities (of hydrides, halides, three metallocenes and OsO4), ωB97M-V is off by a mean of 0.31 Å³ (3.6%), which passes the limit of 6% that was set beforehand, as do its trends. It had no case like this one, so this counts as unchecked."], "vertical_ionisation_energy_eV": {"ωB97M-V": 9.7, "PBE0-D3(BJ)": 9.68, "r²SCAN-D4": 9.66, "B2GP-PLYP-D3(BJ)": 9.96}, "Hartree–Fock_orbitals_[binding_eV,kinetic_eV,electrons]": [[11.5, 53.2, 2], [11.7, 35.0, 2], [12.1, 56.9, 2, "moved to the ionisation energy"], [12.4, 60.6, 2], [13.4, 32.8, 2], [14.2, 50.9, 2], [15.5, 48.3, 2], [16.4, 48.6, 2], [18.7, 90.5, 10], [19.1, 87.9, 8], [20.2, 81.7, 12], [21.4, 69.4, 4], [21.9, 63.5, 2], [22.1, 75.0, 12], [25.6, 63.1, 6], [45.1, 104.7, 12], [46.6, 92.5, 6], [60.9, 59.5, 6], [88.3, 37.1, 2], [717.2, 1013.4, 18]], "BEB_cross_section_Å²": {"10 eV": 0.0278, "12 eV": 0.287, "15 eV": 1.32, "20 eV": 3.56, "30 eV": 9.48, "50 eV": 16.1, "70 eV": 18.8, "100 eV": 20.0, "200 eV": 18.0, "500 eV": 11.8, "1000 eV": 7.46}, "its_peak": {"eV": 107, "Å²": 20.0}, "BEB_rate_coefficient_for_Maxwellian_electrons_m³_per_s": {"kT = 2 eV": {"value": 2.1e-16, "with_the_methods'_highest_and_lowest_ionisation_energies": [1.9e-16, 2.1e-16]}, "kT = 3 eV": {"value": 1.9e-15, "with_the_methods'_highest_and_lowest_ionisation_energies": [1.8e-15, 1.9e-15]}, "kT = 5 eV": {"value": 1.5e-14, "with_the_methods'_highest_and_lowest_ionisation_energies": [1.4e-14, 1.5e-14]}, "kT = 10 eV": {"value": 9.4e-14, "with_the_methods'_highest_and_lowest_ionisation_energies": [9.3e-14, 9.4e-14]}}, "on_G₀W₀'s_levels": {"G₀W₀_levels_[binding_eV,kinetic_eV,electrons,make-up]": [[9.8, 58.1, 4, "75% Ru 4d"], [10.4, 59.8, 2, "83% Ru 4d"], [11.0, 37.4, 2, "44% H 1s"], [12.6, 37.5, 2, "47% H 1s, 39% Ru 4d"], [12.6, 57.1, 2, "32% F 2p, 24% Ru 4d"], [13.9, 55.2, 2, "42% Ru 4d, 30% F 2p"], [14.6, 60.2, 2, "49% F 2p"], [16.1, 92.8, 8, "100% F 2p"], [16.5, 87.9, 10, "96% F 2p"], [17.6, 81.8, 12, "98% F 2p"], [18.7, 64.5, 4, "76% F 2p"], [19.1, 57.1, 2, "65% F 2p, 22% P 3p"], [19.6, 75.6, 12, "82% F 2p"], [22.7, 63.0, 6, "57% F 2p, 24% P 3s"], [38.5, 105.3, 12, "88% F 2s"], [40.0, 90.0, 6, "75% F 2s"], [53.8, 59.8, 6, "98% Ru 4p", "DFT's"], [77.2, 37.3, 2, "95% Ru 4s", "DFT's"], [675.3, 1012.8, 18, "100% F 1s", "DFT's"]], "BEB_cross_section_Å²": {"10 eV": 0.0332, "12 eV": 0.646, "15 eV": 2.08, "20 eV": 5.54, "30 eV": 12.9, "50 eV": 20.3, "70 eV": 23.2, "100 eV": 24.2, "200 eV": 21.4, "500 eV": 13.8, "1000 eV": 8.66}, "its_peak": {"eV": 100, "Å²": 24.2}, "BEB_rate_coefficient_for_Maxwellian_electrons_m³_per_s": {"kT = 2 eV": 3.5e-16, "kT = 3 eV": 3e-15, "kT = 5 eV": 2.2e-14, "kT = 10 eV": 1.3e-13}, "agreement": "Its first level, at 9.76 eV, is within 1% of ωB97M-V's vertical ionisation energy without its spin–orbit shift. Its peak is 21% above that on Hartree–Fock's levels, and its rate at kT = 3 eV is 59% above theirs."}, "in_ωB97M-V": {"dipole_moment_D": 1.03, "mean_polarisability_Å³": 16.3}, "atoms_in_ωB97X-D3(BJ)_Å": "Ru 0.000 0.000 0.000; H 0.144 1.591 0.399; H -0.101 -0.355 1.504; F -3.260 -0.485 0.324; P -2.108 0.567 0.282; F -2.438 1.289 1.618; F -2.762 1.579 -0.711; F 3.076 0.981 -0.464; P 2.146 0.142 0.469; F 2.494 0.816 1.825; F 3.057 -1.117 0.624; F -1.491 -2.903 0.141; P -0.209 -2.170 -0.370; F 0.841 -3.149 0.249; F -0.202 -2.738 -1.832", "run_times": ["ωB97X-D3(BJ) relaxations of a neutral species, with its vibrations, and its single points in four functionals and with spin–orbit coupling, and its ions at that structure, its Hartree–Fock orbitals and its dipole in small fields, in PySCF (15 atoms): 2,062 s on 16 vCPUs (AMD EPYC).", "ωB97X-D3(BJ) single points of a neutral and its cation, with the neutral's Hartree–Fock orbitals and G0W0 levels, in PySCF (15 atoms): 682 s on 16 vCPUs (AMD EPYC)."]}